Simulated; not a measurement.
{"formula": "Ca3AuSn2", "space_group": "P4/mmm", "property": "Mössbauer parameters", "of": {"nucleus": "119Sn"}, "method": {"name": "r²SCAN", "program": "dft", "known_error": "In our tests its isomer shifts missed 27 measured ones by 0.12 mm/s on average, and its splittings were typically a quarter off, and too large for tin(II)."}, "notes": ["The parameters are for atoms at rest. Velocities are for the γ ray of 23.87 keV. The splitting has the sign of eQVzz, for the excited level's tabulated quadrupole moment Q of −132 mb (Stone, IAEA, INDC(NDS)-0833, 2021).", "The isomer shift is against CaSnO₃ or SnO₂, from the density at the nucleus by a straight line that is fitted to the measured shifts of 27 sites. How well it ranks similar crystals hasn't been tested.", "Spin–orbit coupling is left out, which can move the gradients at and beside Au and Sn. In our tests it moved some heavy elements' by next to nothing, and Bi's in Bi₂Se₃ by over half."], "values": {"sites": {"Sn": {"isomer_shift_mm_per_s": 2.22, "quadrupole_splitting_mm_per_s": 1.78, "Vzz_1e21_V_per_m2": -21.5, "asymmetry": 0, "Vzz_axis": "along c"}}}, "structure": {"cell": {"a": 3.567, "c": 12.473}, "sites": [["Ca", "1a", 0, 0, 0], ["Ca", "2g", 0, 0, 0.3535], ["Au", "1d", 0.5, 0.5, 0.5], ["Sn", "2h", 0.5, 0.5, 0.1781]], "relaxed_in": "r²SCAN", "starting_structure": "a calculated one from the Alexandria database"}, "ground_state": {"method": "r²SCAN", "program": "dft", "energy_above_hull_meV_per_atom": 47, "magnetic_order": "none"}, "notes_on_the_results": {"notes": ["By Löwdin's projections, Sn's valence shell holds 1.52 s and 3.05 p electrons, of which the p orbital along the axis of Vzz holds 1.23 electrons, and the two across it 0.91 each on average. These counts move charge from anions to cations, so they compare only between sites with like neighbours, and to about 0.03 electron. In our tests such counts followed large changes of a gradient, but not always those of about 10%. In a few test crystals an s electron was worth about +3.6 mm/s of shift, and a p electron −0.4."]}, "run_times": {"this_property": ["r²SCAN single point with electric field gradients (6 atoms, 2,560 k-points): 11 s on 16 vCPUs (AMD EPYC).", "r²SCAN single point with electric field gradients (6 atoms, 1,176 k-points): 16 s on 4 vCPUs (AMD EPYC).", "r²SCAN single point (6 atoms, 588 k-points): 16 s on 4 vCPUs (AMD EPYC).", "Together these used 5.1 vCPU-minutes."]}}